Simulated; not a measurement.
{"formula": "NaV(NH3)O3", "space_group": "P6_3", "property": "effective masses", "method": {"name": "r²SCAN without spin–orbit coupling or phonons, as the bare bands' conductivity masses, averaged over each edge's carriers at 300 K", "program": "The DFT code and BoltzTraP2 26.3.1"}, "notes": ["A carrier's mass is the harmonic mean over directions.", "The distance to the next band is the least at one k-point, among the states within 0.1 eV of the edge.", "The remaining notes are on the crystal's structure and ground state.", "In a chromate or an alkali metal's vanadate, the gap in r²SCAN can be too wide, as four were by 15 to 23% in our tests."], "caution": "Some of these results are doubtful; see the notes after them.", "values": {"electron_mass_mₑ": 29, "electron_masses_by_direction_mₑ": {"in the ab plane": 27, "along c": 36}, "electron_density_of_states_mass_mₑ": 30, "effective_density_of_conduction_states_at_300_K_per_cm3": 4.2e+21, "conduction_bottom_at": "M", "distance_to_the_next_conduction_band_eV": 0.0, "hole_mass_mₑ": 7.0, "hole_masses_by_direction_mₑ": {"in the ab plane": 5.5, "along c": 16}, "hole_density_of_states_mass_mₑ": 6.3, "effective_density_of_valence_states_at_300_K_per_cm3": 4e+20, "valence_top_at": "Γ", "distance_to_the_next_valence_band_eV": 0.0}, "structure": {"cell": {"a": 5.979, "c": 6.181}, "sites": [["Na", "2a", 0, 0, 0], ["V", "2b", "1/3", "2/3", 0.1771], ["O", "6c", 0.1516, 0.3584, 0.251], ["N", "2b", "1/3", "2/3", 0.8503], ["H", "6c", 0.17, 0.6642, 0.7945]], "relaxed_in": "r²SCAN", "starting_structure": "a calculated one from the Open Quantum Materials Database"}, "ground_state": {"method": "r²SCAN", "program": "dft", "energy_above_hull_meV_per_atom": 9, "magnetic_order": "none"}, "notes_on_the_results": {"notes": ["A check of the slopes at some points suggests that the interpolation makes the electrons about 10% too heavy."], "on_the_method": {"known_error": "We have no test on bands as narrow as its electrons' and holes', whose masses depend strongly on the functional, and whose real carriers often hop as small polarons."}}, "run_times": {"this_property": ["r²SCAN single point with band energies, 3 runs (18 atoms, 4×4×4 k-mesh): from 6 s (bands at 1 k-point) to 16 s (bands at 46 k-points) on 4 vCPUs (Intel Xeon), summing to 37 s.", "r²SCAN single point with band energies, 2 runs (18 atoms, 4×4×4 k-mesh, bands at 320 k-points): 13 to 17 s each on 16 vCPUs (Intel Xeon).", "BoltzTraP2, band interpolation and Boltzmann transport (18 atoms, 7 bands, 42 irreducible k-points): 4 s on 4 vCPUs (AMD EPYC).", "Together these used 11 vCPU-minutes."]}}